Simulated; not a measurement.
{"formula": "Sr2CoTaO6", "space_group": "Fm-3m", "property": "point defect", "of": {"defect": "Sr vacancy"}, "method": {"name": "HSE06 supercell at one k-point, with the atoms held where r²SCAN left them after a search in PBEsol, and corrected for its size", "program": "VASP 6.6.1, with our DFT code for the band gap and the permittivities, and pydefect 0.10.1 for the correction", "known_error": "This sort of defect wasn't checked systematically, but donors' levels deeper than 0.1 eV were 0.3 eV from measured ones on average, and anion vacancies' 0.5 eV; it binds localised holes less deeply than our study in r²SCAN, by up to 2 eV in the widest gaps."}, "notes": ["At a charge of 0 or above, the vacancy's holes can bond the anions around it in many ways. So further starting structures brought those anions together, or moved one towards the empty site. The most promising new structures, if any, were also relaxed in r²SCAN, and count where it finds them clearly lower. A still lower one isn't ruled out.", "The host's Co may turn high-spin beside a defect, which wasn't sought, so lower states may have been missed.", "HSE06 may make the gap of a non-magnetic compound of Co far too wide, as it does pyrite's by over 1 eV, so levels may lie nearer one edge or both than is given.", "The remaining notes are on the crystal's structure and ground state.", "The gap in r²SCAN is typically 20 to 30% too narrow, by our tests."], "caution": "Some of these results are doubtful; see the notes after them.", "values": {"host_band_gap_eV": 3.98, "stable_charges": [0, -1, -2], "further_charges_may_be_stable": true, "transition_levels": [{"charges": "0/-1", "above_valence_band_eV": null, "below_conduction_band_eV": null}, {"charges": "-1/-2", "above_valence_band_eV": 0.92, "below_conduction_band_eV": 3.06}]}, "structure": {"cell": {"a": 7.765}, "sites": [["Sr", "8c", 0.25, 0.25, 0.25], ["Co", "4a", 0, 0, 0], ["Ta", "4b", 0.5, 0.5, 0.5], ["O", "24e", 0.2461, 0, 0]], "relaxed_in": "r²SCAN", "starting_structure": "a calculated one from the Open Quantum Materials Database"}, "ground_state": {"method": "r²SCAN", "program": "our DFT code", "energy_above_hull_meV_per_atom": 0, "magnetic_order": "none"}, "notes_on_the_results": {"notes": ["Charges from +2 to −2 were calculated, in a supercell of 60 atoms whose images lie 9.5 Å apart. There, at one mean-value k-point, away from Γ, VASP relaxed 20 defect structures with PBEsol, and then, with r²SCAN, the best at each charge that the defect held. A relaxation stops, often at its first step in the second functional, once it is predicted to gain under 4 meV more in the first or 8 meV in the second, and that gain is counted. One that runs out of steps may have up to 50 meV left. The size correction (after Kumagai and Oba) uses a static permittivity of 21.", "VASP then ran HSE06 on four of the defect's structures and on the perfect cell, with the atoms held. Those are the states that were stable in r²SCAN or might become so, and the hybrid hasn't tested any other charge. The valence-band top is the perfect cell's highest level, moved by r²SCAN's step from its k-point to the true top, and the gap of 4.0 eV is HSE06's by our DFT code. These values leave out spin–orbit coupling, which narrows the ground state's gap by 0.03 eV.", "As the Fermi level rises through the gap, the defect's charge goes from 0 to −1, then −2. (0/−1) isn't settled: at a charge of 0, a further hole may well be held like the one before it, but this method can't show by how much. (−1/−2) lies 0.92 eV above the valence-band top and 3.06 eV below the conduction-band bottom. It isn't known whether the defect can turn positive.", "Counting from the valence-band top, the study from r²SCAN's energies, in the same gap, has (+2/−1) unsettled at 0.10 eV; (−1/−2) at 0.51 eV. That study's energy at a charge of −1 isn't plain r²SCAN's, whose self-interaction tends to spread a carrier. The trapped hole's energy is taken from its orbital, as calculated in the same structure without that carrier.", "At a charge of −2, its 12 nearest O (at first 2.75 Å away) move about 0.05 Å outwards. At a charge of −1, with one unpaired electron and 84% of the atoms' spin on one Co, its 12 nearest O (at first 2.75 Å away) move about 0.05 Å outwards.", "At a charge of 0, HSE06 leaves a force of 1.4 eV/Å, net of any in the perfect cell, on an atom of a localised state that misses being stable by 0.36 eV, so that state might gain up to some tenths of an eV by relaxing. With self-interaction taken out, the study in r²SCAN traps a hole 0.51 eV from the valence-band top, at a charge of −1. Methods can differ by half an eV or more on such a carrier, even on one structure.", "These further numbers aren't settled. By HSE06's own states, at +2, 0, −1 and −2, (0/−1) lies 0.24 eV inside the valence band, and (+2/−1) lies 0.01 eV above the valence-band top.", "The study in r²SCAN has these doubts, which the hybrid hasn't tested. With the Fermi level at the valence-band top, Ta on Sr's site and a distant vacancy of Ta together cost 0.9 eV less, so there this vacancy may turn into such a pair."]}, "run_times": {"this_property": ["Our DFT code, r²SCAN single point (10 atoms, 5×5×5 k-mesh): 5 s on 4 vCPUs (AMD EPYC).", "Our DFT code, HSE06 single point with band energies (10 atoms, 5×5×5 k-mesh, bands at 1 k-point): 11 s on 16 vCPUs (AMD EPYC).", "Our DFT code, r²SCAN single point with band energies (10 atoms, 6×6×6 k-mesh, bands at 4 k-points): 6 s on 4 vCPUs (AMD EPYC).", "Our DFT code, r²SCAN DFPT Γ-point phonons, permittivity and Born charges with their ground state (10 atoms, 5×5×5 k-mesh, further k-points of its own for the field's response): 27 s on 16 vCPUs (AMD EPYC).", "pydefect, finite-size charge corrections, 26 runs: 2 to 4 s each on 4 vCPUs (AMD EPYC), summing to 72 s.", "Its runs, timed or not, include those on the perfect crystal, and the semilocal search for the defect's structures."]}}